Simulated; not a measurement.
{"material": "Si₀.₅Ge₀.₅/Si₀.₉₃₇₅Sn₀.₀₆₂₅ on Si₀.₅₆₂₅Ge₀.₄₃₇₅(001)", "family": "junctions of silicon, germanium and tin", "design": {"substrate": "Si0.5625Ge0.4375", "face": "001", "first": "Si0.5Ge0.5", "second": "Si0.9375Sn0.0625"}, "junction": "Si₀.₅Ge₀.₅/Si₀.₉₃₇₅Sn₀.₀₆₂₅ on Si₀.₅₆₂₅Ge₀.₄₃₇₅(001)", "substrate": "Si0.5625Ge0.4375", "face": "001", "method": "VASP. Each layer is strained to the substrate's lattice and relaxed in r²SCAN+rVV10. Its band edges are HSE06's, plus the shift that spin–orbit coupling gives the valence edge in r²SCAN. A superlattice of the two, relaxed in r²SCAN, lines them up. An alloy's conduction edge is the centre of its lowest unfolded valley. Its valence edge comes from the centre of its cell's three top levels, split again by the standard three-band formula, with its parents' calculated splitting under this strain and the cell's own strength of spin–orbit coupling.", "check_against_measurements": {"summary": "Against 19 measured junctions on (001), the barrier for holes missed by 0.10 eV on average, which passed narrowly. Most were measured by only one laboratory each, 17 have pure silicon as one side, and only three differ in tin, by up to 10%. The four barriers for electrons all join silicon to alloys with at most 35% germanium, so those in germanium-rich or tin alloys are unchecked, as are junctions of germanium with its tin alloys, the (110) face and the gaps.", "properties": {"barrier for holes": {"bar": "met", "least_change_taken_as_resolved": "0.2 eV"}, "barrier for electrons": {"bar": "missed, with only four measured junctions against the six needed, though those were 0.05 eV off on average", "least_change_taken_as_resolved": "0.2 eV"}}}, "limits": "The atoms are at rest and the interfaces abrupt. Each layer is taken as coherent and uniform, whether or not it could be grown so. This method's gaps are mostly too small, by up to about 0.3 eV in cubic III–V compounds, 0.5 in cubic II–VI ones and 0.9 in ZnO, so it can close a narrow gap that is really open. Against the centre of the top levels in cells of 256 atoms, in r²SCAN without spin–orbit coupling, an alloy's valence edge was mostly within 0.04 eV, but up to 0.12 too low in alloys of very unlike anions, whose highest, partly localised level lay up to 0.18 above it. The small cell also mixes the valleys, so the conduction edge can lie 0.3 eV above the cell's lowest level, and is then uncertain by about 0.1.", "definition": "A barrier is the step in energy that a carrier meets in passing from the first layer into the second, as the mean of the superlattice's two interfaces. For electrons it is the second layer's conduction edge less the first's, and for holes the first layer's valence edge less the second's.", "barriers_eV": {"HSE06": {"electrons": -0.304, "holes": 0.188}, "HSE06 with spin–orbit coupling": {"electrons": -0.304, "holes": 0.221}}, "alignment_as_calculated": "of type II, with electrons in the second layer and holes in the first, whose edges lie 0.67 eV apart", "first_layer": {"material": "Si0.5Ge0.5", "cell": "one special quasirandom structure of 32 atoms", "unstrained_a_by_Vegards_law_A": 5.541, "mean_strain_in_plane_percent": -0.25, "strain_along_growth_axis_percent": -0.06, "mean_tensile_stress_in_plane_GPa": -0.2, "mean_bond_lengths_A": {"Ge–Ge": 2.436, "Si–Ge": 2.394, "Si–Si": 2.356}, "band_gap_eV": {"HSE06": 1.038, "HSE06 with spin–orbit coupling": 0.979}, "HSE06_valleys_above_conduction_edge_eV": {"Δ": [0.01, 0.01, 0.0], "X": [0.16, 0.16, 0.13], "L": [0.45, 0.45, 0.44, 0.44], "Γ": [1.5]}, "splitting_of_top_two_valence_bands_from_its_parents_under_this_strain_eV": 0.023, "small_cells_own_highest_level_above_the_valence_edge_eV": 0.003, "structure_before_relaxing": {"cell_A": [[7.816, 0.0, 0.0], [0.0, 7.816, 0.0], [0.0, 0.0, 11.108]], "symbols": ["Ge", "Si", "Ge", "Ge", "Ge", "Ge", "Si", "Ge", "Si", "Si", "Si", "Ge", "Si", "Ge", "Ge", "Ge", "Ge", "Si", "Si", "Si", "Ge", "Ge", "Ge", "Si", "Si", "Si", "Ge", "Si", "Si", "Ge", "Si", "Si"], "positions_A": [[0.0, 0.0, 0.694], [1.954, 0.0, 2.083], [1.954, 1.954, 3.471], [0.0, 1.954, 4.86], [0.0, 0.0, 6.248], [1.954, 0.0, 7.637], [1.954, 1.954, 9.026], [0.0, 1.954, 10.414], [0.0, 3.908, 0.694], [1.954, 3.908, 2.083], [1.954, 5.862, 3.471], [0.0, 5.862, 4.86], [0.0, 3.908, 6.248], [1.954, 3.908, 7.637], [1.954, 5.862, 9.026], [0.0, 5.862, 10.414], [3.908, 0.0, 0.694], [5.862, 0.0, 2.083], [5.862, 1.954, 3.471], [3.908, 1.954, 4.86], [3.908, 0.0, 6.248], [5.862, 0.0, 7.637], [5.862, 1.954, 9.026], [3.908, 1.954, 10.414], [3.908, 3.908, 0.694], [5.862, 3.908, 2.083], [5.862, 5.862, 3.471], [3.908, 5.862, 4.86], [3.908, 3.908, 6.248], [5.862, 3.908, 7.637], [5.862, 5.862, 9.026], [3.908, 5.862, 10.414]]}, "structure_after_relaxing": {"cell_A": [[7.816, 0.0, 0.0], [0.0, 7.816, 0.0], [0.0, 0.0, 11.075]], "symbols": ["Ge", "Si", "Ge", "Ge", "Ge", "Ge", "Si", "Ge", "Si", "Si", "Si", "Ge", "Si", "Ge", "Ge", "Ge", "Ge", "Si", "Si", "Si", "Ge", "Ge", "Ge", "Si", "Si", "Si", "Ge", "Si", "Si", "Ge", "Si", "Si"], "positions_A": [[0.0, 0.0, 0.749], [1.971, -0.028, 2.103], [1.984, 1.969, 3.435], [-0.031, 1.985, 4.824], [-0.0, 0.0, 6.233], [1.972, 0.031, 7.643], [1.984, 1.972, 9.024], [0.031, 1.984, 10.406], [0.0, 3.908, 0.744], [1.969, 3.936, 2.05], [1.985, 5.847, 3.435], [0.031, 5.831, 4.824], [-0.0, 3.908, 6.23], [1.969, 3.878, 7.584], [1.984, 5.846, 9.024], [-0.031, 5.832, 10.406], [3.908, -0.0, 0.69], [5.845, 0.028, 2.103], [5.832, 1.969, 3.435], [3.936, 1.984, 4.823], [3.908, 0.0, 6.174], [5.845, -0.031, 7.643], [5.833, 1.971, 9.025], [3.88, 1.984, 10.404], [3.908, 3.908, 0.691], [5.848, 3.88, 2.05], [5.832, 5.848, 3.435], [3.881, 5.832, 4.823], [3.908, 3.908, 6.177], [5.847, 3.939, 7.584], [5.832, 5.845, 9.024], [3.936, 5.833, 10.404]]}}, "second_layer": {"material": "Si0.9375Sn0.0625", "cell": "one special quasirandom structure of 32 atoms", "unstrained_a_by_Vegards_law_A": 5.5, "mean_strain_in_plane_percent": 0.49, "strain_along_growth_axis_percent": -0.43, "mean_tensile_stress_in_plane_GPa": 0.9, "mean_bond_lengths_A": {"Si–Si": 2.367, "Si–Sn": 2.529}, "band_gap_eV": {"HSE06": 0.921, "HSE06 with spin–orbit coupling": 0.895}, "HSE06_valleys_above_conduction_edge_eV": {"Δ": [0.12, 0.12, 0.0], "X": [0.25, 0.22, 0.12], "L": [0.96, 0.98, 0.98, 0.96], "Γ": [2.04]}, "splitting_of_top_two_valence_bands_from_its_parents_under_this_strain_eV": 0.047, "small_cells_own_highest_level_above_the_valence_edge_eV": 0.005, "structure_before_relaxing": {"cell_A": [[7.816, 0.0, 0.0], [0.0, 7.816, 0.0], [0.0, 0.0, 10.949]], "symbols": ["Si", "Si", "Si", "Si", "Si", "Si", "Si", "Si", "Si", "Si", "Si", "Si", "Si", "Si", "Si", "Si", "Si", "Si", "Si", "Si", "Si", "Sn", "Si", "Si", "Si", "Si", "Si", "Si", "Si", "Si", "Si", "Sn"], "positions_A": [[0.0, 0.0, 0.684], [1.954, 0.0, 2.053], [1.954, 1.954, 3.422], [0.0, 1.954, 4.79], [0.0, 0.0, 6.159], [1.954, 0.0, 7.528], [1.954, 1.954, 8.896], [0.0, 1.954, 10.265], [0.0, 3.908, 0.684], [1.954, 3.908, 2.053], [1.954, 5.862, 3.422], [0.0, 5.862, 4.79], [0.0, 3.908, 6.159], [1.954, 3.908, 7.528], [1.954, 5.862, 8.896], [0.0, 5.862, 10.265], [3.908, 0.0, 0.684], [5.862, 0.0, 2.053], [5.862, 1.954, 3.422], [3.908, 1.954, 4.79], [3.908, 0.0, 6.159], [5.862, 0.0, 7.528], [5.862, 1.954, 8.896], [3.908, 1.954, 10.265], [3.908, 3.908, 0.684], [5.862, 3.908, 2.053], [5.862, 5.862, 3.422], [3.908, 5.862, 4.79], [3.908, 3.908, 6.159], [5.862, 3.908, 7.528], [5.862, 5.862, 8.896], [3.908, 5.862, 10.265]]}, "structure_after_relaxing": {"cell_A": [[7.816, 0.0, 0.0], [0.0, 7.816, 0.0], [0.0, 0.0, 10.953]], "symbols": ["Si", "Si", "Si", "Si", "Si", "Si", "Si", "Si", "Si", "Si", "Si", "Si", "Si", "Si", "Si", "Si", "Si", "Si", "Si", "Si", "Si", "Sn", "Si", "Si", "Si", "Si", "Si", "Si", "Si", "Si", "Si", "Sn"], "positions_A": [[0.001, 0.003, 0.683], [1.938, 0.02, 2.078], [1.935, 1.973, 3.423], [0.018, 1.97, 4.763], [0.11, 0.015, 6.034], [1.93, 0.021, 7.494], [1.949, 1.96, 8.899], [0.017, 1.974, 10.297], [0.024, 3.905, 0.712], [1.938, 3.891, 2.083], [1.954, 5.844, 3.396], [0.018, 5.842, 4.761], [0.003, 3.885, 6.134], [1.934, 3.891, 7.501], [1.84, 5.864, 8.794], [0.028, 5.842, 10.292], [3.91, 0.117, 0.78], [5.88, 0.02, 2.08], [5.88, 1.954, 3.449], [3.888, 1.97, 4.767], [3.791, -0.001, 6.065], [5.877, 0.019, 7.507], [5.861, 2.068, 9.004], [3.887, 1.978, 10.304], [3.893, 3.798, 0.811], [5.882, 3.89, 2.085], [5.861, 5.864, 3.423], [3.888, 5.844, 4.765], [3.905, 3.907, 6.162], [5.883, 3.881, 7.507], [5.986, 5.738, 8.899], [3.889, 5.848, 10.291]]}}, "superlattice_before_relaxing": {"cell_A": [[7.816, 0.0, 0.0], [0.0, 7.816, 0.0], [0.0, 0.0, 33.041]], "symbols": ["Ge", "Si", "Ge", "Ge", "Ge", "Ge", "Si", "Ge", "Si", "Si", "Si", "Ge", "Si", "Ge", "Ge", "Ge", "Ge", "Si", "Si", "Si", "Ge", "Ge", "Ge", "Si", "Si", "Si", "Ge", "Si", "Si", "Ge", "Si", "Si", "Ge", "Si", "Ge", "Ge", "Si", "Si", "Si", "Ge", "Ge", "Si", "Si", "Si", "Si", "Si", "Ge", "Si", "Si", "Si", "Si", "Si", "Si", "Si", "Si", "Si", "Si", "Si", "Si", "Si", "Si", "Si", "Si", "Si", "Si", "Si", "Si", "Si", "Si", "Sn", "Si", "Si", "Si", "Si", "Si", "Si", "Si", "Si", "Si", "Sn", "Si", "Si", "Si", "Si", "Si", "Si", "Si", "Si", "Si", "Si", "Si", "Si", "Si", "Si", "Si", "Si"], "positions_A": [[0.0, 0.0, 0.749], [1.971, 7.788, 2.103], [1.984, 1.969, 3.435], [7.786, 1.985, 4.824], [7.816, 0.0, 6.233], [1.972, 0.031, 7.643], [1.984, 1.972, 9.024], [0.031, 1.984, 10.406], [0.0, 3.908, 0.744], [1.969, 3.936, 2.05], [1.985, 5.847, 3.435], [0.031, 5.831, 4.824], [0.0, 3.908, 6.23], [1.969, 3.878, 7.584], [1.984, 5.846, 9.024], [7.785, 5.832, 10.406], [3.908, 7.816, 0.69], [5.845, 0.028, 2.103], [5.832, 1.969, 3.435], [3.936, 1.984, 4.823], [3.908, 0.0, 6.174], [5.845, 7.786, 7.643], [5.833, 1.971, 9.025], [3.88, 1.984, 10.404], [3.908, 3.908, 0.691], [5.848, 3.88, 2.05], [5.832, 5.848, 3.435], [3.881, 5.832, 4.823], [3.908, 3.908, 6.177], [5.847, 3.939, 7.584], [5.832, 5.845, 9.024], [3.936, 5.833, 10.404], [0.0, 0.0, 11.824], [1.971, 7.788, 13.178], [1.984, 1.969, 14.509], [7.786, 1.985, 15.899], [0.0, 3.908, 11.819], [1.969, 3.936, 13.125], [1.985, 5.847, 14.51], [0.031, 5.831, 15.899], [3.908, 7.816, 11.765], [5.845, 0.028, 13.178], [5.832, 1.969, 14.51], [3.936, 1.984, 15.898], [3.908, 3.908, 11.765], [5.848, 3.88, 13.125], [5.832, 5.848, 14.509], [3.881, 5.832, 15.898], [0.001, 0.003, 17.296], [1.938, 0.02, 18.691], [1.935, 1.973, 20.035], [0.018, 1.97, 21.375], [0.11, 0.015, 22.647], [1.93, 0.021, 24.107], [1.949, 1.96, 25.511], [0.017, 1.974, 26.91], [0.024, 3.905, 17.324], [1.938, 3.891, 18.695], [1.954, 5.844, 20.009], [0.018, 5.842, 21.373], [0.003, 3.885, 22.746], [1.934, 3.891, 24.113], [1.84, 5.864, 25.406], [0.028, 5.842, 26.904], [3.91, 0.117, 17.393], [5.88, 0.02, 18.693], [5.88, 1.954, 20.061], [3.888, 1.97, 21.379], [3.791, 7.815, 22.677], [5.877, 0.019, 24.119], [5.861, 2.068, 25.616], [3.887, 1.978, 26.916], [3.893, 3.798, 17.423], [5.882, 3.89, 18.697], [5.861, 5.864, 20.035], [3.888, 5.844, 21.377], [3.905, 3.907, 22.774], [5.883, 3.881, 24.119], [5.986, 5.738, 25.511], [3.889, 5.848, 26.903], [0.001, 0.003, 28.248], [1.938, 0.02, 29.643], [1.935, 1.973, 30.988], [0.018, 1.97, 32.328], [0.024, 3.905, 28.277], [1.938, 3.891, 29.648], [1.954, 5.844, 30.961], [0.018, 5.842, 32.326], [3.91, 0.117, 28.346], [5.88, 0.02, 29.645], [5.88, 1.954, 31.014], [3.888, 1.97, 32.332], [3.893, 3.798, 28.376], [5.882, 3.89, 29.65], [5.861, 5.864, 30.988], [3.888, 5.844, 32.33]]}, "superlattice_after_relaxing": {"cell_A": [[7.816, 0.0, 0.0], [0.0, 7.816, 0.0], [0.0, 0.0, 33.041]], "symbols": ["Ge", "Si", "Ge", "Ge", "Ge", "Ge", "Si", "Ge", "Si", "Si", "Si", "Ge", "Si", "Ge", "Ge", "Ge", "Ge", "Si", "Si", "Si", "Ge", "Ge", "Ge", "Si", "Si", "Si", "Ge", "Si", "Si", "Ge", "Si", "Si", "Ge", "Si", "Ge", "Ge", "Si", "Si", "Si", "Ge", "Ge", "Si", "Si", "Si", "Si", "Si", "Ge", "Si", "Si", "Si", "Si", "Si", "Si", "Si", "Si", "Si", "Si", "Si", "Si", "Si", "Si", "Si", "Si", "Si", "Si", "Si", "Si", "Si", "Si", "Sn", "Si", "Si", "Si", "Si", "Si", "Si", "Si", "Si", "Si", "Sn", "Si", "Si", "Si", "Si", "Si", "Si", "Si", "Si", "Si", "Si", "Si", "Si", "Si", "Si", "Si", "Si"], "positions_A": [[-0.005, -0.013, 0.712], [1.968, 7.79, 2.075], [1.981, 1.972, 3.409], [7.784, 1.987, 4.809], [7.817, 0.001, 6.228], [1.972, 0.033, 7.649], [1.985, 1.975, 9.038], [0.033, 1.989, 10.428], [-0.001, 3.922, 0.684], [1.967, 3.937, 2.011], [1.986, 5.846, 3.409], [0.035, 5.83, 4.812], [0.001, 3.908, 6.225], [1.97, 3.876, 7.586], [1.984, 5.843, 9.036], [7.785, 5.828, 10.428], [3.915, 7.816, 0.671], [5.85, 0.018, 2.086], [5.836, 1.974, 3.403], [3.938, 1.986, 4.8], [3.908, 0.003, 6.167], [5.844, 7.785, 7.649], [5.832, 1.973, 9.039], [3.879, 1.988, 10.426], [3.911, 3.911, 0.647], [5.851, 3.893, 2.014], [5.832, 5.845, 3.424], [3.878, 5.831, 4.81], [3.908, 3.906, 6.169], [5.847, 3.939, 7.586], [5.831, 5.842, 9.038], [3.935, 5.828, 10.426], [0.002, 0.0, 11.846], [1.971, 7.786, 13.208], [1.985, 1.959, 14.555], [7.786, 1.952, 15.954], [0.001, 3.907, 11.857], [1.969, 3.937, 13.176], [1.984, 5.856, 14.562], [0.018, 5.862, 15.95], [3.906, 7.816, 11.787], [5.845, 0.031, 13.198], [5.83, 1.956, 14.556], [3.935, 1.954, 15.957], [3.907, 3.908, 11.804], [5.847, 3.877, 13.172], [5.832, 5.861, 14.54], [3.892, 5.861, 15.948], [-0.003, -0.003, 17.35], [1.966, -0.001, 18.671], [1.971, 1.983, 19.978], [0.02, 1.975, 21.305], [0.112, 0.028, 22.614], [1.923, 0.026, 24.093], [1.947, 1.959, 25.507], [0.022, 1.976, 26.91], [-0.013, 3.909, 17.337], [1.966, 3.907, 18.621], [1.96, 5.83, 19.992], [0.022, 5.838, 21.362], [0.003, 3.872, 22.722], [1.929, 3.886, 24.104], [1.837, 5.865, 25.395], [0.033, 5.84, 26.903], [3.91, -0.006, 17.302], [5.849, -0.011, 18.679], [5.844, 1.953, 20.017], [3.885, 1.974, 21.373], [3.787, 7.816, 22.67], [5.881, 0.023, 24.108], [5.862, 2.07, 25.619], [3.882, 1.981, 26.921], [3.92, 3.913, 17.29], [5.849, 3.917, 18.679], [5.854, 5.861, 20.047], [3.882, 5.839, 21.379], [3.904, 3.904, 22.775], [5.887, 3.876, 24.112], [5.989, 5.737, 25.507], [3.885, 5.847, 26.906], [0.004, 0.004, 28.246], [1.932, 0.023, 29.653], [1.922, 1.949, 31.037], [0.001, 1.971, 32.399], [0.036, 3.905, 28.284], [1.931, 3.888, 29.698], [1.951, 5.87, 30.998], [-0.009, 5.847, 32.341], [3.909, 0.121, 28.353], [5.888, 0.027, 29.647], [5.898, 1.961, 31.023], [3.91, 1.973, 32.331], [3.88, 3.796, 28.394], [5.89, 3.886, 29.641], [5.867, 5.86, 30.968], [3.919, 5.846, 32.323]]}, "run_times": ["r²SCAN+rVV10 relaxation of a strained layer in VASP, 2 runs (32 atoms): 948 to 1,064 s each on 16 vCPUs (AMD EPYC).", "r²SCAN and HSE06 levels of a strained layer in VASP, 2 runs (32 atoms): 538 to 1,643 s each on 16 vCPUs (AMD EPYC, Intel Xeon).", "r²SCAN levels of a strained layer, without and with spin–orbit coupling, in VASP, 2 runs (32 atoms): 255 to 551 s each on 16 vCPUs (Intel Xeon).", "r²SCAN relaxation of the superlattice in VASP (96 atoms): 631 s on 60 vCPUs (Intel Xeon)."]}